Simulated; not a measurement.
{"formula": "TlSbF6", "space_group": "R-3m", "property": "elastic stiffness", "method": {"name": "r²SCAN, from the stresses under strains of about 1% with the atoms relaxed, at 0 K", "program": "dft", "known_error": "In our tests of r²SCAN on semiconductors and insulators without moments, the bulk modulus was typically 6% from the measured one (167 crystals), and the shear modulus 4%, mostly too high (57)."}, "notes": ["The constants are the independent ones, in Voigt's notation, with x along a and y in the plane of a and b.", "The first three moduli are a polycrystal's, as Hill's means of Reuss's and Voigt's bounds, and they give the sound speeds and the Debye temperature. The hydrostatic bulk modulus is a single crystal's, in the limit of zero pressure. The minimum conductivity is Cahill's estimate of what vibrations alone would carry in the same solid fully disordered, at high temperature, and isn't the crystal's.", "An elastically stable crystal can still have unstable vibrations.", "The values leave out spin–orbit coupling.", "The remaining notes are on the crystal's structure and ground state.", "A real form can lie above another if it is made at high pressure or temperature. DFT can also misrank two forms, as r²SCAN puts rutile above anatase, and hcp Co above bcc.", "Without spin–orbit coupling, the gap in r²SCAN of a halide of Tl or Pb is typically about 10% too narrow."], "caution": "Some of these results are doubtful; see the notes after them.", "structure": {"cell": {"a": 7.754, "c": 7.717}, "sites": [["Tl", "3a", 0, 0, 0], ["Sb", "3b", 0, 0, 0.5], ["F", "18h", 0.114, 0.886, 0.6451]], "relaxed_in": "r²SCAN", "starting_structure": "a calculated one from the Materials Project"}, "values": {"bulk_modulus_GPa": 21.2, "shear_modulus_GPa": 7.6, "young_modulus_GPa": 20.3, "poisson_ratio": 0.34, "elastically_stable": true, "elastic_constants_GPa": {"C11": 39.5, "C12": 18.7, "C13": 10.0, "C33": 36.2, "C44": 3.8, "C14": -0.3}, "density_g_per_cm3": 5.46, "hydrostatic_bulk_modulus_GPa": 21.0, "bulk_modulus_bounds_GPa": [21.0, 21.4], "shear_modulus_bounds_GPa": [6.4, 8.7], "universal_anisotropy_index": 1.8, "bulk_over_shear_modulus": 2.8, "young_moduli_along_x_y_z_GPa": [29.8, 29.8, 32.8], "linear_compressibilities_along_x_y_z_per_TPa": [13.7, 13.7, 20.0], "longitudinal_sound_speed_km_per_s": 2.39, "transverse_sound_speed_km_per_s": 1.18, "mean_sound_speed_km_per_s": 1.32, "debye_temperature_K": 154, "minimum_lattice_thermal_conductivity_W_per_m_K": 0.4}, "ground_state": {"method": "r²SCAN", "program": "dft", "energy_above_hull_meV_per_atom": 6, "magnetic_order": "none"}, "notes_on_the_results": {"notes": ["The crystal is so anisotropic that its polycrystal's shear modulus, and what follows from that, is only a rough guide.", "The remaining notes are on the crystal's structure and ground state.", "The crystal lies 6 meV per atom above another structure of this formula, one built by analogy with a form of TlAsF₆, in space group R-3."]}, "run_times": {"this_property": ["r²SCAN relaxation in a fixed cell for the elastic constants, 4 runs (8 atoms, 175 k-points): from 7 s (3 steps) to 10 s (5 steps) on 16 vCPUs (AMD EPYC), summing to 32 s.", "r²SCAN relaxation in a fixed cell for the elastic constants (8 atoms, 175 k-points, 1 step): 8 s on 4 vCPUs (AMD EPYC).", "Together these used 9.1 vCPU-minutes."]}}